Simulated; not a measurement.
{"title": "Later ligand exchange, on β-Si₃N₄(0001) with 6.0 NH₂ and 6.0 NH per nm²: first SiH₂(NEt₂)₂ binds at N–H and loses NEt₂ as HNEt₂; and in this step the grafted group loses NEt₂ as HNEt₂ to another N–H", "sort": "later ligand exchange", "process": "Steps of this sort occur in a precursor's half-cycle of atomic layer deposition. These molecules and this surface are one of many combinations that were calculated for comparison, and need not be a working process.", "equation": "N–H* + N–SiH₂(NEt₂)* → (N)₂SiH₂* + HNEt₂", "notation": "A star marks what is bound to the surface. The atoms before a grafted atom count the surface's hydrogens that its ligands have taken, and it may be bonded to more. NEt₂ is diethylamido.", "surface": "β-Si₃N₄(0001) with 6.0 NH₂ and 6.0 NH per nm², carrying the product of N–H* + SiH₂(NEt₂)₂ → N–SiH₂(NEt₂)* + HNEt₂. Its Si atom is bonded to one NH of the face's own", "molecules": ["SiH₂(NEt₂)₂, bis(diethylamino)silane (BDEAS)", "HNEt₂, diethylamine"], "series": [{"series": "on several surfaces: first SiH₂(NEt₂)₂ binds at X–H and loses NEt₂ as HNEt₂; and in this step the grafted group loses NEt₂ as HNEt₂ to another X–H", "what_changes": "the surface", "here": "β-Si₃N₄(0001) with 6.0 NH₂ and 6.0 NH per nm²"}, {"series": "on β-Si₃N₄(0001) with 6.0 NH₂ and 6.0 NH per nm²: first SiH₂L₂ binds at N–H and loses L as HL; and in this step the grafted group loses L as HL to another N–H", "what_changes": "the ligand L", "here": "NEt₂"}, {"series": "on β-Si₃N₄(0001) with 6.0 NH₂ and 6.0 NH per nm²: SiH₂(NEt₂)₂ loses one NEt₂ after another, the first as it arrives from the gas", "what_changes": "the number of ligands already lost", "here": 1}], "method": {"slab": "The slab was cut from the bulk crystal, with five atomic planes. Its lowest layers are held at the bulk's places, and their cut bonds are capped with H. Its top was annealed with the learned potential PET-MAD-S 1.6, and r²SCAN+rVV10 then chose among several forms. The cell has r²SCAN+rVV10's own lattice constants. The crystal's own narrow channels run straight through the slab, to its held back. For this record DFT relaxed all but the 60 held atoms of the slab's 176 (Si₄₆C₄H₅₆N₇₀), in a periodic cell of 13.16 by 13.16 Å at 120° (1.50 nm²) that is 27.5 Å high.", "dft": "Plane-wave PAW DFT in our DFT code, with a cutoff of 510 eV (around which the plane waves fade out), the Γ point alone, Gaussian smearing of 0.01 eV and a dipole correction. Each gas is one molecule in a box, at the same cutoff. Structures were converged on r²SCAN+rVV10's own forces, to 0.03 eV/Å unless a doubt says otherwise, by our optimiser, in which a learned potential only chooses the next point. Each energy is then a single point with a search for lower electronic states, magnetic ones included. The values in HSE06-D3(BJ), rev-vdW-DF2, RPBE and ωB97M-V are such single points on r²SCAN+rVV10's structures, and not those methods' own minima or saddles. RPBE has no dispersion term, so can put a state that dispersion binds, as it does a large adsorbed molecule, far too high.", "search": "Paths were searched with the potential PET-MAD (PET-MAD-S 1.6, learned from r²SCAN without spin), with D3(BJ) added. From 7 choices of reacting atoms it relaxed 205 poses with the bonds half made, tried to climb from 32 of them to saddles, and drove the bonds from 20 other starts, and found 40 paths, repeats included. The choices were of these sorts: at an NH bonded to two Si, with that group's own hydrogen; at an NH₂ bonded to one Si, with that group's own hydrogen; at an NH bonded to two Si, whose proton is passed on by an NH₂ bonded to one Si; at an NH₂ bonded to one Si, whose proton is passed on by an NH bonded to two Si. A second learned potential made 168 further searches for saddles. 5 of the lowest paths were then tried in DFT. The record gives one that runs downhill from the gas if there is one, and otherwise the lowest, preferring those without side reactions. Each saddle has a negative curvature in DFT, and was followed down on both sides. A lower path, or another reaction altogether, may exist.", "clusters": "A value “on a cluster” is the slab's in ωB97M-V, plus the named method's less ωB97M-V's on C4H25N5Si4, which is cut from each structure around the reacting atoms, with H on its 9 cut bonds. A gas is its own cluster. Those runs are our DFT code's, all-electron and scalar-relativistic, with the functionals in x2c-TZVPPall with added diffuse functions, and with no counterpoise correction. CCSD(T) is on restricted Hartree–Fock orbitals, with a frozen core and frozen natural orbitals, in x2c-TZVPPall, and MP2 adds the step to x2c-QZVPPall with diffuse functions, without extrapolating. Whatever the cluster leaves out, such as most of a molecule's binding by dispersion, stays the hybrid's. As a test of the cut, the change from r²SCAN+rVV10 to ωB97M-V in the barrier differs by 0.04 eV between cluster and slab, or 2% of that value.", "zero_point_terms": "They are harmonic, from the vibrations of 20 atoms at and around the reacting bonds, with all the others held. Each is for r²SCAN+rVV10's own states, and needn't suit a method whose value is between others. None is given for a value whose free molecule isn't wholly among those atoms.", "warnings": "The optimiser's points go through the program's interface for dynamics, which can warn of a trajectory's energy whenever the search jumps to an unrelated structure. A real change of electronic state at a given structure shows against its single point, and is then listed as a doubt."}, "known_errors": ["This sort of step missed our check against measurements. Against 4 measured apparent activation energies, of silanes with silica's OH and of water with Al–CH₃, with zero-point terms added, r²SCAN+rVV10 was off by 0.27 eV on average (31% of their mean size), and too low in 2. On the same structures the error was 0.26 eV (30%) in HSE06-D3(BJ), 0.28 eV (33%) in rev-vdW-DF2, 0.48 eV (56%) in RPBE. Of 5 differences over 0.3 eV between those cases, r²SCAN+rVV10 had the right sign in 3, and was off by 0.45 eV (55%) on average. One reference was measured in supercritical CO₂, and one is our slope through two measured rates. No barrier of a metal precursor, or on a nitride, was checked. As a rough test of energies, one molecule's ligand exchanges in r²SCAN+rVV10 released this share of a whole cycle's measured heat, which includes the film's condensation: 72% for Al₂O₃.", "In 97 random steps of this kind, searched with one potential, a second search with twice the tries found a path more than 0.1 eV lower, or one with no barrier, in 16, where barriers averaged 0.9 eV. Three slower ones hadn't ended, and neither search can find a mechanism that wasn't among its routes.", "On our structures, mostly of non-metals, VASP's single points repeated 133 of r²SCAN+rVV10's barriers to 0.008 eV on average (1% of their mean size), and 159 reaction energies to 0.012 eV (1%). A finer k-mesh moved such values by under 0.01 eV on average (under 1%), and by 0.17 eV at most.", "Energies are electronic ones, extrapolated to no smearing, with no zero-point, thermal or entropy terms and no spin–orbit coupling. They hold for this slab and coverage, and the slab's size wasn't varied for this case."], "reacting_bonds": {"site_and_mechanism": "at an NH bonded to two Si, whose proton is passed on by an NH₂ bonded to one Si", "bonds_to_form": ["H158–N164", "Si159–N101", "H125–N152"], "bonds_to_break": ["N152–H158", "N101–H125"], "bonds_free_to_break_or_stay": ["Si159–N164"]}, "outcome": "One saddle was found on the path.", "values": [{"quantity": "barrier", "definition": "The energy of the saddle less that of the surface before the step. The path itself starts 0.09 eV above the latter, and no barrier between those two was calculated.", "eV": {"r²SCAN+rVV10": 1.9, "CCSD(T) on a cluster": 2.03, "HSE06-D3(BJ)": 1.83, "rev-vdW-DF2": 1.86, "RPBE": 2.34, "ωB97M-V": 2.04}, "agreement": "The slab's 4 methods with dispersion span 0.21 eV, or 11% of r²SCAN+rVV10's value.", "zero_point_term_to_add_eV": {"r²SCAN+rVV10": 0.03}}, {"quantity": "reverse barrier", "definition": "The energy of the saddle less that of the path's end.", "eV": {"r²SCAN+rVV10": 1.6, "CCSD(T) on a cluster": 1.78, "HSE06-D3(BJ)": 1.61, "rev-vdW-DF2": 1.55, "RPBE": 1.94, "ωB97M-V": 1.8}, "agreement": "The slab's 4 methods with dispersion span 0.25 eV, or 16% of r²SCAN+rVV10's value.", "zero_point_term_to_add_eV": {"r²SCAN+rVV10": 0.0}}, {"quantity": "reaction energy", "definition": "The energy of the products apart less that of the surface before the step. It's negative where the step releases energy. The surface after was relaxed from this path's end, and may not be in its lowest form.", "eV": {"r²SCAN+rVV10": 0.69, "CCSD(T) on a cluster": 0.66, "HSE06-D3(BJ)": 0.63, "rev-vdW-DF2": 0.65, "RPBE": 0.08, "ωB97M-V": 0.66}, "agreement": "The slab's 4 methods with dispersion agree on the sign, and span 0.06 eV, or 9% of r²SCAN+rVV10's value. RPBE, without dispersion, has the same sign as r²SCAN+rVV10."}, {"quantity": "reaction energy before anything leaves", "definition": "The energy of the path's end less that of the surface before the step.", "eV": {"r²SCAN+rVV10": 0.3, "CCSD(T) on a cluster": 0.24, "HSE06-D3(BJ)": 0.21, "rev-vdW-DF2": 0.31, "RPBE": 0.4, "ωB97M-V": 0.24}, "agreement": "The slab's 4 methods with dispersion agree on the sign, and span 0.10 eV, or 33% of r²SCAN+rVV10's value. RPBE, without dispersion, has the same sign as r²SCAN+rVV10.", "zero_point_term_to_add_eV": {"r²SCAN+rVV10": 0.03}}, {"quantity": "desorption energy of what leaves", "definition": "The energy of the products apart less that of the path's end. It includes the surface's relaxation afterwards, and no barrier to it was searched for.", "eV": {"r²SCAN+rVV10": 0.39, "CCSD(T) on a cluster": 0.42, "HSE06-D3(BJ)": 0.42, "rev-vdW-DF2": 0.34, "RPBE": -0.32, "ωB97M-V": 0.42}, "agreement": "The slab's 4 methods with dispersion agree on the sign, and span 0.08 eV, or 21% of r²SCAN+rVV10's value. RPBE, without dispersion, has the opposite sign to r²SCAN+rVV10."}], "notes": ["A separate search over sites and conformers found no product of this equation alone that lies more than 0.05 eV below this path's.", "No rate is given, since the barrier or the vibrations that were calculated don't support one."], "states": {"about": "All of these are r²SCAN+rVV10's, unless a key names another method. An atom's number is its place in the cell, and a bonded neighbour is any atom within about 1.3 times the sum of the covalent radii, which at a saddle can be a mere contact. Energies count from the surface before the step, with any arriving gas far away. An imaginary wavenumber is from DFT's curvature along a direction that the optimiser's model gave, so its size is a lower limit. Stiff vibrations are the harmonic ones above 1300 cm⁻¹, of the atoms around the reacting bonds alone. A slab's gap and edges are those of the whole thin slab at its k-points, surface states and underside included, so they aren't the material's own. Where a molecule has no bound empty level, its LUMO is a state of its box. The dipole is the whole cell's, and is positive where its positive end is on top.", "in_order": [{"state": "the surface before the step", "is": "a minimum", "energy_eV": 0.0, "lengths_Å": {"H158–N164": 5.17, "Si159–N101": 3.75, "H125–N152": 2.66, "N152–H158": 1.01, "N101–H125": 1.01, "Si159–N164": 1.73}, "bonded_neighbours_Å": {"N101": "H125 1.01, Si65 1.71, Si89 1.71", "H125": "N101 1.01", "N152": "H158 1.01, H155 1.01, Si93 1.73", "H158": "N152 1.01", "Si159": "H160 1.49, H161 1.50, N134 1.70, N164 1.73", "N164": "C163 1.46, C165 1.46, Si159 1.73"}, "bader_charges_e": {"N101": -2.01, "H125": 0.39, "N152": -1.56, "H158": 0.4, "Si159": 3.02, "N164": -1.52}, "gap_eV": {"r²SCAN+rVV10": 3.8, "HSE06-D3(BJ)": 4.25}, "band_edges_from_the_vacuum_eV": {"r²SCAN+rVV10": {"highest_filled": -4.36, "lowest_empty": -0.56}, "HSE06-D3(BJ)": {"highest_filled": -4.95, "lowest_empty": -0.7}}, "dipole_e_Å": 0.67}, {"state": "the path's start", "is": "a minimum", "energy_eV": 0.09, "lengths_Å": {"H158–N164": 5.26, "Si159–N101": 3.85, "H125–N152": 2.69, "N152–H158": 1.01, "N101–H125": 1.02, "Si159–N164": 1.71}}, {"state": "the saddle", "is": "a saddle", "energy_eV": 1.9, "lengths_Å": {"H158–N164": 1.6, "Si159–N101": 1.89, "H125–N152": 1.03, "N152–H158": 1.13, "N101–H125": 2.32, "Si159–N164": 1.87}, "angles_deg": {"N152–H158–N164": 159, "Si159–N164–H158": 85, "H125–N101–Si159": 85, "N164–Si159–N101": 124, "H158–N152–H125": 100, "N101–H125–N152": 111}, "imaginary_wavenumber_per_cm": 63, "bonded_neighbours_Å": {"N101": "Si65 1.73, Si89 1.73, Si159 1.89", "H125": "N152 1.03", "N152": "H155 1.02, H125 1.03, H158 1.13, Si93 1.85", "H158": "N152 1.13", "Si159": "H160 1.51, H161 1.52, N134 1.78, N164 1.87, N101 1.89", "N164": "C165 1.46, C163 1.47, Si159 1.87"}, "bader_charges_e": {"N101": -2.37, "H125": 0.43, "N152": -1.41, "H158": 0.5, "Si159": 3.06, "N164": -1.39}, "gap_eV": {"r²SCAN+rVV10": 3.73, "HSE06-D3(BJ)": 4.21}, "dipole_e_Å": 0.57}, {"state": "the path's end", "is": "a minimum", "energy_eV": 0.3, "lengths_Å": {"H158–N164": 1.01, "Si159–N101": 1.75, "H125–N152": 1.01, "N152–H158": 4.81, "N101–H125": 2.58, "Si159–N164": 3.98}, "bonded_neighbours_Å": {"N101": "Si65 1.74, Si89 1.74, Si159 1.75", "H125": "N152 1.01", "N152": "H155 1.01, H125 1.01, Si93 1.73", "H158": "N164 1.01", "Si159": "H161 1.48, H160 1.49, N134 1.74, N101 1.75", "N164": "H158 1.01, C165 1.46, C163 1.46"}, "bader_charges_e": {"N101": -2.41, "H125": 0.38, "N152": -1.55, "H158": 0.36, "Si159": 3.01, "N164": -1.06}, "gap_eV": {"r²SCAN+rVV10": 3.89, "HSE06-D3(BJ)": 4.35}, "dipole_e_Å": 0.61}, {"state": "the surface after the step", "is": "a minimum", "lengths_Å": {"Si159–N101": 1.76, "H125–N152": 1.01, "N101–H125": 2.58}, "stiff_vibrations_per_cm": [1557, 2173, 2263, 3524, 3528, 3620], "bonded_neighbours_Å": {"N101": "Si65 1.74, Si89 1.74, Si159 1.76", "H125": "N152 1.01", "N152": "H155 1.01, H125 1.01, Si93 1.73", "Si159": "H161 1.47, H160 1.49, N134 1.74, N101 1.76"}, "bader_charges_e": {"N101": -2.41, "H125": 0.38, "N152": -1.55, "Si159": 3.01}, "gap_eV": {"r²SCAN+rVV10": 3.92, "HSE06-D3(BJ)": 4.4}, "band_edges_from_the_vacuum_eV": {"r²SCAN+rVV10": {"highest_filled": -4.49, "lowest_empty": -0.58}, "HSE06-D3(BJ)": {"highest_filled": -5.08, "lowest_empty": -0.68}}, "dipole_e_Å": 0.55}, {"state": "the leaving gas", "is": "a molecule of C₄H₁₁N", "lengths_Å": {"H158–N164": 1.02}, "bonded_neighbours_Å": {"H158": "N164 1.02", "N164": "H158 1.02, C163 1.45, C165 1.46"}, "bader_charges_e": {"H158": 0.33, "N164": -1.04}, "homo_lumo_gap_eV": {"r²SCAN+rVV10": 5.15, "HSE06-D3(BJ)": 5.58}}]}, "structures": {"about": "Positions in Å of the reacting groups and the atoms that hold them, with the vacuum along +z. The slab is periodic in its plane, so two bonded atoms may be printed a cell apart. The minima and saddles are r²SCAN+rVV10's.", "the path's start": "Si65 5.08 9.19 11.56; Si89 3.90 11.63 13.02; Si93 7.72 8.96 13.02; N101 4.56 10.06 12.94; H125 4.20 9.42 13.64; N134 1.97 8.94 14.44; N152 6.72 8.89 14.43; H155 6.08 9.66 14.59; H158 7.21 8.65 15.28; Si159 2.32 9.51 16.02; H160 1.34 10.51 16.54; H161 3.67 10.15 16.00; C162 0.04 7.26 17.56; C163 1.24 8.02 18.12; N164 2.31 8.22 17.15; C165 3.18 7.08 16.90; C166 4.22 6.86 17.99; H167 -0.41 7.81 16.73; H168 0.32 6.27 17.20; H169 -0.73 7.13 18.33; H170 0.91 9.00 18.48; H171 1.64 7.49 18.99; H172 2.58 6.17 16.77; H173 3.69 7.22 15.95; H174 3.76 6.70 18.97; H175 4.88 7.73 18.07; H176 4.83 5.98 17.77", "the saddle": "Si65 5.03 9.20 11.63; Si89 3.93 11.61 13.04; Si93 7.80 8.97 12.95; N101 4.56 9.99 13.08; H125 6.49 10.28 14.34; N134 2.10 8.97 14.43; N152 6.94 9.38 14.54; H155 7.70 9.56 15.19; H158 6.14 8.88 15.15; Si159 3.86 9.16 14.63; H160 3.73 10.52 15.27; H161 4.27 7.77 14.16; C162 3.85 9.93 18.07; C163 5.07 9.72 17.18; N164 4.88 8.72 16.13; C165 4.88 7.35 16.64; C166 6.28 6.79 16.88; H167 3.00 10.23 17.45; H168 3.58 9.03 18.61; H169 4.04 10.72 18.80; H170 5.33 10.67 16.70; H171 5.94 9.44 17.80; H172 4.30 7.28 17.56; H173 4.38 6.72 15.90; H174 6.85 7.40 17.58; H175 6.84 6.74 15.94; H176 6.24 5.77 17.29", "the path's end": "Si65 5.06 9.18 11.60; Si89 3.91 11.62 13.01; Si93 7.75 8.98 13.03; N101 4.51 9.99 13.03; H125 6.43 9.90 14.76; N134 2.21 9.01 14.37; N152 6.83 9.01 14.49; H155 7.30 8.60 15.28; H158 3.17 6.35 16.11; Si159 3.95 9.09 14.43; H160 4.37 9.84 15.65; H161 4.42 7.69 14.57; C162 0.39 7.50 17.43; C163 1.90 7.35 17.40; N164 2.29 6.19 16.59; C165 2.35 4.92 17.31; C166 3.58 4.74 18.20; H167 0.01 7.63 16.42; H168 -0.10 6.63 17.86; H169 0.10 8.37 18.03; H170 2.35 8.24 16.95; H171 2.30 7.28 18.43; H172 1.44 4.83 17.91; H173 2.30 4.11 16.58; H174 3.65 5.52 18.96; H175 4.50 4.78 17.60; H176 3.56 3.77 18.71"}, "run_times": ["search for the lowest product with the learned potential PET-MAD and D3(BJ), 2 runs (176 to 192 atoms): 998 to 1,262 s each on 16 vCPUs (AMD EPYC).", "first guesses at the step's saddles with the learned potential PET-MAD and D3(BJ), 2 runs (176 to 192 atoms): 801 to 877 s each on 16 vCPUs (AMD EPYC, Intel Xeon).", "relaxations with a learned potential, and not DFT, 2 runs (160 to 176 atoms): 28 to 64 s each on one shared H100.", "checks of the proposed structures with the learned potential PET-MAD and D3(BJ), 3 runs (176 to 192 atoms): 93 to 213 s each on 8 vCPUs (AMD EPYC, Intel Xeon).", "r²SCAN+rVV10 relaxation in our DFT code, with the learned potential PET-MAD choosing the steps, 9 runs (159 to 176 atoms): 33 to 77 s each on 16 vCPUs (AMD EPYC).", "r²SCAN+rVV10 single point in our DFT code, with a search for lower electronic states, 12 runs (159 to 176 atoms): 45 to 98 s each on 16 vCPUs (AMD EPYC).", "r²SCAN+rVV10 relaxation of a molecule in our DFT code, with the learned potential PET-MAD choosing the steps (33 atoms): 35 s on 16 vCPUs (AMD EPYC).", "r²SCAN+rVV10 single point of a molecule in our DFT code, with a search for lower electronic states (33 atoms): 39 s on 16 vCPUs (AMD EPYC).", "search for the step's paths with the learned potential PET-MAD and D3(BJ) (176 atoms): 6,716 s on 16 vCPUs (Intel Xeon).", "searches for saddles and their ends with a learned potential, and not DFT, 3 runs (176 atoms): 33 to 349 s each on one shared H100.", "turning groups about their bonds, with no energies: 5 s on 4 vCPUs (AMD EPYC).", "r²SCAN+rVV10 search for saddles and their ends in our DFT code, with the learned potential PET-MAD choosing the steps (176 atoms): 1,337 s on 16 vCPUs (AMD EPYC).", "r²SCAN+rVV10 relaxation of a molecule in our DFT code, with the learned potential PET-MAD choosing the steps, 2 runs (16 atoms): 39 to 47 s each on 8 vCPUs (AMD EPYC).", "r²SCAN+rVV10 single point of a molecule in our DFT code, with a search for lower electronic states, 2 runs (16 atoms): 42 to 49 s each on 8 vCPUs (AMD EPYC).", "rev-vdW-DF2 single point of a molecule in our DFT code, with a search for lower electronic states (16 atoms): 31 s on 8 vCPUs (AMD EPYC).", "RPBE single point of a molecule in our DFT code, with a search for lower electronic states (16 atoms): 13 s on 8 vCPUs (Intel Xeon).", "HSE06-D3(BJ) single point of a molecule in our DFT code, with a search for lower electronic states (16 atoms): 35 s on 8 vCPUs (Intel Xeon).", "ωB97M-V single point of a molecule in our DFT code, with a search for lower electronic states (16 atoms): 87 s on 8 vCPUs (Intel Xeon).", "rev-vdW-DF2 single point in our DFT code, with a search for lower electronic states (176 atoms): 49 s on 16 vCPUs (AMD EPYC).", "RPBE single point in our DFT code, with a search for lower electronic states (176 atoms): 36 s on 16 vCPUs (AMD EPYC).", "HSE06-D3(BJ) single point in our DFT code, with a search for lower electronic states (176 atoms): 18 s on one H200.", "ωB97M-V single point in our DFT code, with a search for lower electronic states (176 atoms): 31 s on one H200.", "rev-vdW-DF2 single points on 3 structures in our DFT code, with a search for lower electronic states (176 atoms): 158 s on 16 vCPUs (AMD EPYC).", "RPBE single points on 3 structures in our DFT code, with a search for lower electronic states (176 atoms): 97 s on 16 vCPUs (AMD EPYC).", "HSE06-D3(BJ) single points on 3 structures in our DFT code, with a search for lower electronic states (176 atoms): 41 s on one H200.", "ωB97M-V single points on 3 structures in our DFT code, with a search for lower electronic states (176 atoms): 67 s on one H200.", "r²SCAN+rVV10 force constants by finite differences in our DFT code, 4 runs (160 to 176 atoms): 573 to 1,192 s each on 16 vCPUs (AMD EPYC).", "r²SCAN+rVV10 force constants by finite differences in our DFT code (16 atoms): 184 s on 8 vCPUs (AMD EPYC).", "single points of a molecule or a capped cluster in HSE06-D3(BJ), ωB97M-V, r²SCAN+rVV10, in a triple-zeta basis, in our DFT code, 5 runs (16 to 38 atoms): 12 to 71 s each on 8 vCPUs (AMD EPYC).", "CCSD(T) of a molecule or a capped cluster in a triple-zeta basis, with MP2 in a quadruple-zeta one, in our DFT code, 3 runs (38 atoms): 500 to 555 s each on 32 vCPUs (AMD EPYC, Intel Xeon).", "CCSD(T) of a molecule or a capped cluster in a triple-zeta basis, with MP2 in a quadruple-zeta one, in our DFT code (22 atoms): 160 s on 16 vCPUs (AMD EPYC).", "CCSD(T) of a molecule or a capped cluster in a triple-zeta basis, with MP2 in a quadruple-zeta one, in our DFT code (16 atoms): 51 s on 8 vCPUs (AMD EPYC)."]}